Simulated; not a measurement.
{"formula": "Tl2Co3AcF12", "space_group": "R-3", "property": "orbital make-up of the electronic states", "method": {"name": "r²SCAN+U (U = 2.3 eV on Co), with Löwdin's projections of the states", "program": "our DFT code", "known_error": "In our tests on eleven compounds of Cr to Ni, VASP's U, which acts on other orbitals than our DFT code's, gave the d states 1 to 9 points more of the valence edge, in one made the lowest empty state another band's, and moved the d states' centre up by up to 0.4 eV and the anion's p down by up to 0.6 in the five where those were compared, while another choice of orbitals often changes a share by 10 to 60% of itself."}, "notes": ["Our DFT code projects the states on free atoms' orbitals, made orthogonal by Löwdin's method, and our own script averages over energy, so counts and shares are approximate.", "A shell's centre is the mean energy of the middle 80% of its filled states, over all its element's atoms, and its marks are the means around their 10% and 90% points. Its count includes its share of the bonds, so a formally empty shell has one too.", "What a shell has below the lowest energy that is counted, as in the 2s bands of N, O and F, is left out, so its count can be short.", "Energies are from the Fermi level, and states are counted down to −12 eV, or −17 for Tl 6s. A shell may have gaps between its marks, so its centre is a mean and needn't be a level. Weight in a distant band can pull a mark far out, and the centre too.", "The U lowers the filled states of the shell that it acts on and raises the empty ones, so these figures depend on its size.", "Densities of states are of both spins, and are converged to about 5%, except beside narrow peaks and in dips. Those at the Fermi level are averaged over about 0.1 eV, so beside a steep edge they take in its tail.", "The rest of the states lies in shells that aren't named, such as most elements' outer s, or in no orbital, as between the atoms. Most metals' empty p shells aren't projected on, so their neighbours' counts and shares take in part of that weight.", "The d shell of Ac is wide enough to take in part of the neighbours' states, so its weight in the filled states and at the Fermi level can be too high.", "The f shell of Ac is empty in the free atom, so its count is mixed in from other states, and its weight in the filled states and at the Fermi level depends much on the projection.", "These states are calculated without spin–orbit coupling, which would split Tl 6p.", "The remaining notes are on the crystal's structure and ground state.", "r²SCAN+U can choose the wrong magnetic order, or give one to a crystal that really has none.", "With a U, an order of the d orbitals can distort a crystal far more than it really does."], "caution": "The crystal's structure or ground state is in some doubt; see the notes after the results.", "values": {"filled_shells": {"Tl 6s": {"electrons_per_atom": 1.8, "centre_eV": -2.41, "lower_mark_eV": -5.4, "upper_mark_eV": -0.8}, "Tl 6p": {"electrons_per_atom": 0.4, "centre_eV": -3.56, "lower_mark_eV": -5.5, "upper_mark_eV": -1.4}, "Co 3d": {"electrons_per_atom": 6.9, "centre_eV": -3.52, "lower_mark_eV": -6.4, "upper_mark_eV": -0.7}, "Ac 6d": {"electrons_per_atom": 0.8, "centre_eV": -4.47, "lower_mark_eV": -6.1, "upper_mark_eV": -2.8}, "Ac 5f": {"electrons_per_atom": 0.4, "centre_eV": -4.21, "lower_mark_eV": -6.1, "upper_mark_eV": -2.5}, "F 2p": {"electrons_per_atom": 5.6, "centre_eV": -3.83, "lower_mark_eV": -5.8, "upper_mark_eV": -2.3}}, "states_at_the_fermi_level_per_eV_per_atom": 0.25, "mean_states_per_eV_per_atom_in_ranges_from_the_fermi_level": {"−1.5 to 0 eV": 0.36, "−0.3 to 0 eV": 0.37, "0 to 0.3 eV": 0.19, "0 to 1.5 eV": 0.037}, "shares_at_the_fermi_level_percent": {"Co 3d": 80, "F 2p": 16, "Tl 6s": 3, "Tl 6p": 1, "the rest": 1}, "states_at_the_fermi_level_per_eV_per_atom_of_its_element": {"Tl 6s": 0.065, "Tl 6p": 0.014, "Co 3d": 1.2, "Ac 6d": 0.004, "Ac 5f": 0.001, "F 2p": 0.059}}, "structure": {"cell": {"a": 7.599, "c": 16.454}, "sites": [["Tl", "6c", 0, 0, 0.3874], ["Co", "9d", 0.5, 0, 0.5], ["Ac", "3a", 0, 0, 0], ["F", "18f", 0.0402, 0.5173, 0.3821], ["F", "18f", 0.0951, 0.5489, 0.8056]], "relaxed_in": "r²SCAN+U (U = 2.3 eV on Co)", "starting_structure": "a calculated one from the Alexandria database"}, "ground_state": {"method": "r²SCAN+U", "program": "our DFT code", "energy_above_hull_meV_per_atom": 54, "magnetic_order": "ferromagnetic", "kind_of_order_is_decided_in_this_method": false}, "notes_on_the_results": {"notes": ["Within 1.5 eV of the Fermi level the density of states, per eV and atom and averaged over about 0.1 eV, is highest (1.22) at −1.05 eV. It stays above half of that from −1.18 to −0.88 eV. Within 1.5 eV of the Fermi level it is lowest (0.000) at the upper end of that range.", "The remaining notes are on the crystal's structure and ground state.", "The crystal's structure is within 0.1 Å of space group R-3m.", "The crystal's relaxation began in space group R-3m with 18 atoms in the primitive cell, and didn't keep that symmetry.", "The magnetic order is undecided, since the lowest states are too close to rank with confidence.", "The electrons with a U may settle in several states, and this is the lowest that a search found in this cell.", "The ground state's Fermi level lies about 0.3 eV above a gap of about 0.4 eV, with 2 electrons between them for every 18 atoms, and about 0.2 eV below a gap of about 2.6 eV, with 1 hole between them for every 18 atoms.", "The crystal comes out as a metal with its U, which suits insulators: a U favours moments, and an order of charges or orbitals that would open a gap can be missed."]}, "run_times": {"this_property": ["Our DFT code, r²SCAN+U single point with density of states (18 atoms, 6×6×6 k-mesh, 11×11×11 k-mesh for the density of states, spin-polarised): 2.4 min on 16 vCPUs (Intel Xeon)."]}}